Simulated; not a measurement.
{"material": "amorphous Zr₀.₆Ga₀.₄O₁.₈ on 4H-SiC", "family": "amorphous insulators on GaN and silicon carbide", "design": {"channel": "4H-SiC", "host": "Zr", "guest": "Ga", "share": 0.4, "nitrogen": 0}, "what": "one periodic stack of amorphous Zr₀.₆Ga₀.₄O₁.₈ and 4H-SiC(0001), with two interfaces", "formula": "Ga14Zr21C120H24O75Si120", "method": "Quenched from the melt with the learned potential PET-MAD, and partly relaxed in r²SCAN with the channel's inner planes held. The barriers use this stack's line-up, HSE06 edges for the channel, and dielectric-dependent PBE0 edges for the vibrating glass. The channel is two mirrored halves, whose backs are capped with hydrogen and face each other across a gap.", "check_against_measurements": {"summary": "Barriers for holes were compared with 18 photoemission values from three groups, mostly of simple oxides on GaN. A change of insulator within one group's values was 0.63 eV off, against 1.03 eV for predicting no change, but among the metal oxides alone it was hardly better than predicting no change. Barriers for electrons failed the same check (1.6 eV off, no better than no change), and oxynitrides, the interface's own dipole and the other properties are unchecked.", "properties": {"barrier for holes": {"bar": "missed, with an error in a change of 0.63 eV, where 0.5 was allowed and predicting no change gives 1.03", "least_change_taken_as_resolved": "0.65 eV"}}, "failed": {"barrier for electrons": "an error in a change of 1.63 eV, against a bar of 0.50 and 1.60 for predicting no change"}}, "known_limit": "Against 12 measured cases on GaN and SiC, ten of this method's conduction edges were within about 0.8 eV, as often high as low. MgO's was about 3 eV too low, and that of an oxide of Al and Ti 1.5 eV too high. So a change in the barrier for electrons between insulators was no better than predicting none.", "caveats": ["By our own rule, a cell is partly crystallised if its cations' strongest Bragg peak is over half a perfect crystal's. Glassy ones have 0.15 to 0.4 of it, and some lie between.", "The hybrid's gaps of these glasses can miss those of real films by about 2 eV either way. Silica's is 9.9 eV against a measured 8.9 (Afanas'ev and Stesmans, 2000), and MgO's barriers on GaN are 2.3 eV for holes and 0.1 for electrons, against a measured 1.2 and 2.8 (Supardan and colleagues, 2019)."], "quench_ps": 13.8, "partly_crystallised": false, "strongest_bragg_peak_of_the_cations": 0.227, "barriers_ev": {"electrons": 1.05, "holes": 1.338}, "r2scan_gap_at_one_k_point_ev": 0.032, "largest_force_left_ev_angstrom": 0.085, "structure_from_learned_potential": {"lattice_angstrom": [[9.228, 5.328, 0.0], [-9.228, 5.328, 0.0], [0.0, 0.0, 43.784]], "sites_fractional": [["Si", 0.9983, 0.4956, 0.6264], ["Si", 0.157, 0.8191, 0.6294], ["Si", 0.9976, 0.9963, 0.6265], ["Si", 0.1599, 0.3286, 0.6252], ["Si", 0.3377, 0.6691, 0.6265], ["Si", 0.3316, 0.1652, 0.6248], ["Si", 0.5003, 0.497, 0.6248], ["Si", 0.668, 0.8334, 0.6261], ["Si", 0.497, 0.9964, 0.6245], ["Si", 0.6648, 0.3325, 0.6253], ["Si", 0.8311, 0.6655, 0.6269], ["Si", 0.8322, 0.1651, 0.6271], ["C", 0.1666, 0.6616, 0.6122], ["C", 0.3262, 0.9923, 0.6125], ["C", 0.1632, 0.164, 0.6115], ["C", 0.3316, 0.4971, 0.6123], ["C", 0.5018, 0.8327, 0.6108], ["C", 0.4995, 0.3321, 0.61], ["C", 0.6659, 0.6657, 0.6115], ["C", 0.8328, 0.9995, 0.6116], ["C", 0.6653, 0.1654, 0.6117], ["C", 0.8334, 0.5001, 0.6121], ["C", 0.998, 0.8297, 0.6123], ["C", 0.9963, 0.3306, 0.611], ["Si", 0.1667, 0.6662, 0.5691], ["Si", 0.3311, 0.9977, 0.5691], ["Si", 0.1657, 0.166, 0.5685], ["Si", 0.3328, 0.4995, 0.5687], ["Si", 0.5004, 0.8332, 0.5683], ["Si", 0.5002, 0.3333, 0.5679], ["Si", 0.6669, 0.6668, 0.5685], ["Si", 0.8332, 0.0001, 0.5688], ["Si", 0.6667, 0.1666, 0.5686], ["Si", 0.8335, 0.5005, 0.5688], ["Si", 0.9999, 0.8325, 0.5691], ["Si", 0.9991, 0.3329, 0.5684], ["C", 0.1667, 0.5, 0.5541], ["C", 0.3333, 0.8333, 0.5541], ["C", 0.1667, 1.0, 0.5541], ["C", 0.3333, 0.3333, 0.5541], ["C", 0.5, 0.6667, 0.5541], ["C", 0.5, 0.1667, 0.5541], ["C", 0.6667, 0.5, 0.5541], ["C", 0.8333, 0.8333, 0.5541], ["C", 0.6667, 1.0, 0.5541], ["C", 0.8333, 0.3333, 0.5541], ["C", 0.0, 0.6667, 0.5541], ["C", 0.0, 0.1667, 0.5541], ["Si", 0.1667, 0.5, 0.5109], ["Si", 0.3333, 0.8333, 0.5109], ["Si", 0.1667, 1.0, 0.5109], ["Si", 0.3333, 0.3333, 0.5109], ["Si", 0.5, 0.6667, 0.5109], ["Si", 0.5, 0.1667, 0.5109], ["Si", 0.6667, 0.5, 0.5109], ["Si", 0.8333, 0.8333, 0.5109], ["Si", 0.6667, 1.0, 0.5109], ["Si", 0.8333, 0.3333, 0.5109], ["Si", 0.0, 0.6667, 0.5109], ["Si", 0.0, 0.1667, 0.5109], ["C", 0.1667, 0.6667, 0.4965], ["C", 0.3333, 0.0, 0.4965], ["C", 0.1667, 0.1667, 0.4965], ["C", 0.3333, 0.5, 0.4965], ["C", 0.5, 0.8333, 0.4965], ["C", 0.5, 0.3333, 0.4965], ["C", 0.6667, 0.6667, 0.4965], ["C", 0.8333, 0.0, 0.4965], ["C", 0.6667, 0.1667, 0.4965], ["C", 0.8333, 0.5, 0.4965], ["C", 0.0, 0.8333, 0.4965], ["C", 0.0, 0.3333, 0.4965], ["Si", 0.1667, 0.6667, 0.4534], ["Si", 0.3333, 0.0, 0.4534], ["Si", 0.1667, 0.1667, 0.4534], ["Si", 0.3333, 0.5, 0.4534], ["Si", 0.5, 0.8333, 0.4534], ["Si", 0.5, 0.3333, 0.4534], ["Si", 0.6667, 0.6667, 0.4534], ["Si", 0.8333, 0.0, 0.4534], ["Si", 0.6667, 0.1667, 0.4534], ["Si", 0.8333, 0.5, 0.4534], ["Si", 0.0, 0.8333, 0.4534], ["Si", 0.0, 0.3333, 0.4534], ["C", 1.0, 0.5, 0.4391], ["C", 0.1667, 0.8333, 0.4391], ["C", 0.0, 0.0, 0.4391], ["C", 0.1667, 0.3333, 0.4391], ["C", 0.3333, 0.6667, 0.4391], ["C", 0.3333, 0.1667, 0.4391], ["C", 0.5, 0.5, 0.4391], ["C", 0.6667, 0.8333, 0.4391], ["C", 0.5, 1.0, 0.4391], ["C", 0.6667, 0.3333, 0.4391], ["C", 0.8333, 0.6667, 0.4391], ["C", 0.8333, 0.1667, 0.4391], ["Si", 1.0, 0.5, 0.3959], ["Si", 0.1667, 0.8333, 0.3959], ["Si", 0.0, 0.0, 0.3959], ["Si", 0.1667, 0.3333, 0.3959], ["Si", 0.3333, 0.6667, 0.3959], ["Si", 0.3333, 0.1667, 0.3959], ["Si", 0.5, 0.5, 0.3959], ["Si", 0.6667, 0.8333, 0.3959], ["Si", 0.5, 1.0, 0.3959], ["Si", 0.6667, 0.3333, 0.3959], ["Si", 0.8333, 0.6667, 0.3959], ["Si", 0.8333, 0.1667, 0.3959], ["C", 0.1667, 0.6667, 0.3815], ["C", 0.3333, 0.0, 0.3815], ["C", 0.1667, 0.1667, 0.3815], ["C", 0.3333, 0.5, 0.3815], ["C", 0.5, 0.8333, 0.3815], ["C", 0.5, 0.3333, 0.3815], ["C", 0.6667, 0.6667, 0.3815], ["C", 0.8333, 0.0, 0.3815], ["C", 0.6667, 0.1667, 0.3815], ["C", 0.8333, 0.5, 0.3815], ["C", 0.0, 0.8333, 0.3815], ["C", 0.0, 0.3333, 0.3815], ["H", 0.1667, 0.6667, 0.357], ["H", 0.3333, 0.0, 0.357], ["H", 0.1667, 0.1667, 0.357], ["H", 0.3333, 0.5, 0.357], ["H", 0.5, 0.8333, 0.357], ["H", 0.5, 0.3333, 0.357], ["H", 0.6667, 0.6667, 0.357], ["H", 0.8333, 0.0, 0.357], ["H", 0.6667, 0.1667, 0.357], ["H", 0.8333, 0.5, 0.357], ["H", 0.0, 0.8333, 0.357], ["H", 0.0, 0.3333, 0.357], ["Si", 0.0033, 0.5062, 0.0002], ["Si", 0.169, 0.837, 0.0006], ["Si", 0.0048, 0.0063, 1.0], ["Si", 0.1697, 0.3387, 0.0028], ["Si", 0.3375, 0.6726, 0.9998], ["Si", 0.3364, 0.1697, 0.9988], ["Si", 0.4971, 0.5037, 0.9974], ["Si", 0.6703, 0.8395, 0.9995], ["Si", 0.503, 0.002, 0.9977], ["Si", 0.6735, 0.3425, 0.9967], ["Si", 0.8365, 0.6737, 0.001], ["Si", 0.8387, 0.1737, 0.9987], ["C", 0.1705, 0.6713, 0.0146], ["C", 0.3377, 0.0039, 0.014], ["C", 0.1704, 0.1702, 0.0149], ["C", 0.336, 0.5056, 0.0152], ["C", 0.5038, 0.8381, 0.0142], ["C", 0.5034, 0.3384, 0.0122], ["C", 0.6663, 0.6694, 0.0135], ["C", 0.8372, 0.0053, 0.0142], ["C", 0.6693, 0.172, 0.0121], ["C", 0.8357, 0.5056, 0.0146], ["C", 0.0026, 0.8393, 0.015], ["C", 0.0019, 0.3386, 0.0152], ["Si", 0.1675, 0.6673, 0.0574], ["Si", 0.3347, 0.0008, 0.0569], ["Si", 0.1673, 0.1667, 0.0576], ["Si", 0.3343, 0.5013, 0.0576], ["Si", 0.5007, 0.8344, 0.0571], ["Si", 0.5009, 0.3344, 0.0561], ["Si", 0.6659, 0.6666, 0.0569], ["Si", 0.8339, 0.001, 0.0571], ["Si", 0.6668, 0.1677, 0.0561], ["Si", 0.8332, 0.5004, 0.0572], ["Si", 0.0003, 0.8344, 0.0576], ["Si", 0.9998, 0.3341, 0.0576], ["C", 0.1667, 0.5, 0.0718], ["C", 0.3333, 0.8333, 0.0718], ["C", 0.1667, 1.0, 0.0718], ["C", 0.3333, 0.3333, 0.0718], ["C", 0.5, 0.6667, 0.0718], ["C", 0.5, 0.1667, 0.0718], ["C", 0.6667, 0.5, 0.0718], ["C", 0.8333, 0.8333, 0.0718], ["C", 0.6667, 1.0, 0.0718], ["C", 0.8333, 0.3333, 0.0718], ["C", 0.0, 0.6667, 0.0718], ["C", 0.0, 0.1667, 0.0718], ["Si", 0.1667, 0.5, 0.115], ["Si", 0.3333, 0.8333, 0.115], ["Si", 0.1667, 1.0, 0.115], ["Si", 0.3333, 0.3333, 0.115], ["Si", 0.5, 0.6667, 0.115], ["Si", 0.5, 0.1667, 0.115], ["Si", 0.6667, 0.5, 0.115], ["Si", 0.8333, 0.8333, 0.115], ["Si", 0.6667, 1.0, 0.115], ["Si", 0.8333, 0.3333, 0.115], ["Si", 0.0, 0.6667, 0.115], ["Si", 0.0, 0.1667, 0.115], ["C", 0.1667, 0.6667, 0.1294], ["C", 0.3333, 0.0, 0.1294], ["C", 0.1667, 0.1667, 0.1294], ["C", 0.3333, 0.5, 0.1294], ["C", 0.5, 0.8333, 0.1294], ["C", 0.5, 0.3333, 0.1294], ["C", 0.6667, 0.6667, 0.1294], ["C", 0.8333, 0.0, 0.1294], ["C", 0.6667, 0.1667, 0.1294], ["C", 0.8333, 0.5, 0.1294], ["C", 0.0, 0.8333, 0.1294], ["C", 0.0, 0.3333, 0.1294], ["Si", 0.1667, 0.6667, 0.1725], ["Si", 0.3333, 0.0, 0.1725], ["Si", 0.1667, 0.1667, 0.1725], ["Si", 0.3333, 0.5, 0.1725], ["Si", 0.5, 0.8333, 0.1725], ["Si", 0.5, 0.3333, 0.1725], ["Si", 0.6667, 0.6667, 0.1725], ["Si", 0.8333, 0.0, 0.1725], ["Si", 0.6667, 0.1667, 0.1725], ["Si", 0.8333, 0.5, 0.1725], ["Si", 0.0, 0.8333, 0.1725], ["Si", 0.0, 0.3333, 0.1725], ["C", 1.0, 0.5, 0.1868], ["C", 0.1667, 0.8333, 0.1868], ["C", 0.0, 0.0, 0.1868], ["C", 0.1667, 0.3333, 0.1868], ["C", 0.3333, 0.6667, 0.1868], ["C", 0.3333, 0.1667, 0.1868], ["C", 0.5, 0.5, 0.1868], ["C", 0.6667, 0.8333, 0.1868], ["C", 0.5, 1.0, 0.1868], ["C", 0.6667, 0.3333, 0.1868], ["C", 0.8333, 0.6667, 0.1868], ["C", 0.8333, 0.1667, 0.1868], ["Si", 1.0, 0.5, 0.23], ["Si", 0.1667, 0.8333, 0.23], ["Si", 0.0, 0.0, 0.23], ["Si", 0.1667, 0.3333, 0.23], ["Si", 0.3333, 0.6667, 0.23], ["Si", 0.3333, 0.1667, 0.23], ["Si", 0.5, 0.5, 0.23], ["Si", 0.6667, 0.8333, 0.23], ["Si", 0.5, 1.0, 0.23], ["Si", 0.6667, 0.3333, 0.23], ["Si", 0.8333, 0.6667, 0.23], ["Si", 0.8333, 0.1667, 0.23], ["C", 0.1667, 0.6667, 0.2444], ["C", 0.3333, 0.0, 0.2444], ["C", 0.1667, 0.1667, 0.2444], ["C", 0.3333, 0.5, 0.2444], ["C", 0.5, 0.8333, 0.2444], ["C", 0.5, 0.3333, 0.2444], ["C", 0.6667, 0.6667, 0.2444], ["C", 0.8333, 0.0, 0.2444], ["C", 0.6667, 0.1667, 0.2444], ["C", 0.8333, 0.5, 0.2444], ["C", 0.0, 0.8333, 0.2444], ["C", 0.0, 0.3333, 0.2444], ["H", 0.1667, 0.6667, 0.2689], ["H", 0.3333, 0.0, 0.2689], ["H", 0.1667, 0.1667, 0.2689], ["H", 0.3333, 0.5, 0.2689], ["H", 0.5, 0.8333, 0.2689], ["H", 0.5, 0.3333, 0.2689], ["H", 0.6667, 0.6667, 0.2689], ["H", 0.8333, 0.0, 0.2689], ["H", 0.6667, 0.1667, 0.2689], ["H", 0.8333, 0.5, 0.2689], ["H", 0.0, 0.8333, 0.2689], ["H", 0.0, 0.3333, 0.2689], ["O", 0.1753, 0.7405, 0.7315], ["Zr", 0.8662, 0.3683, 0.7602], ["Zr", 0.31, 0.5032, 0.9342], ["Zr", 0.8329, 0.0965, 0.8741], ["Ga", 0.6607, 0.494, 0.6862], ["Ga", 0.3268, 0.9777, 0.8262], ["O", 0.6793, 0.8453, 0.9624], ["Ga", 0.0678, 0.6322, 0.6964], ["O", 0.1629, 0.8426, 0.9639], ["O", 0.7408, 0.6818, 0.7784], ["O", 0.62, 0.8379, 0.7903], ["Zr", 0.4684, 0.1455, 0.6914], ["Zr", 0.5857, 0.5869, 0.8791], ["O", 0.1431, 0.8675, 0.8525], ["O", 0.1212, 0.3291, 0.9124], ["O", 0.8416, 0.1732, 0.6641], ["O", 0.9061, 0.9569, 0.8562], ["O", 0.0115, 0.2811, 0.8557], ["O", 0.1606, 0.5096, 0.7085], ["O", 0.1691, 0.3389, 0.9656], ["Zr", 0.607, 0.7257, 0.7522], ["O", 0.4722, 0.5043, 0.9607], ["O", 0.2815, 0.5205, 0.8294], ["O", 0.2828, 0.9928, 0.7067], ["O", 0.8953, 0.503, 0.721], ["O", 0.2326, 0.2587, 0.7767], ["O", 0.3629, 0.6824, 0.6633], ["O", 0.5017, 0.9872, 0.9607], ["O", 0.9234, 0.0102, 0.7874], ["O", 0.3448, 0.1789, 0.6609], ["Ga", 0.5267, 0.0352, 0.7567], ["O", 0.3631, 0.8342, 0.8479], ["O", 0.5507, 0.3384, 0.7128], ["Ga", 0.0435, 0.7236, 0.8148], ["O", 0.6973, 0.3695, 0.9599], ["O", 0.8163, 0.6618, 0.6648], ["Ga", 0.8288, 0.6098, 0.7471], ["O", 0.6206, 0.773, 0.9052], ["O", 0.1486, 0.3321, 0.6629], ["O", 0.7596, 0.3261, 0.8176], ["O", 0.6442, 0.0436, 0.896], ["O", 0.8437, 0.6877, 0.9633], ["O", 0.323, 0.3587, 0.7219], ["Zr", 0.5481, 0.8763, 0.6952], ["O", 0.3261, 0.6704, 0.9036], ["Zr", 0.17, 0.9323, 0.7434], ["Zr", 0.185, 0.7174, 0.8819], ["O", 0.402, 0.1199, 0.756], ["O", 0.0556, 0.0428, 0.729], ["Zr", 0.3279, 0.4797, 0.6894], ["O", 0.1257, 0.7768, 0.6653], ["O", 0.2764, 0.2759, 0.8415], ["O", 0.6764, 0.8401, 0.6637], ["O", 0.9437, 0.2629, 0.7285], ["O", 0.5906, 0.6956, 0.8402], ["O", 0.7213, 0.1549, 0.7693], ["Ga", 0.2024, 0.2913, 0.8785], ["O", 0.0287, 0.3665, 0.7862], ["O", 0.326, 0.1573, 0.9618], ["Zr", 0.4998, 0.8845, 0.9215], ["O", 0.4562, 0.6608, 0.7145], ["O", 0.39, 0.4498, 0.8952], ["Zr", 0.447, 0.325, 0.7537], ["O", 0.7293, 0.8991, 0.7207], ["Zr", 0.0319, 0.1699, 0.7591], ["Ga", 0.4329, 0.2419, 0.8403], ["Zr", 0.8721, 0.8598, 0.6979], ["Ga", 0.0556, 0.9499, 0.8743], ["Zr", 0.4331, 0.7446, 0.8181], ["O", 0.3426, 0.6727, 0.9626], ["O", 0.4669, 0.844, 0.7439], ["Ga", 0.0077, 0.1842, 0.9418], ["O", 0.8952, 0.0367, 0.9125], ["O", 0.9883, 0.984, 0.6633], ["Ga", 0.074, 0.4332, 0.8273], ["O", 0.6959, 0.6292, 0.7186], ["O", 0.5861, 0.0698, 0.7145], ["O", 0.5041, 0.4967, 0.6626], ["O", 0.9313, 0.5804, 0.7831], ["O", 0.0041, 0.5783, 0.9026], ["O", 0.4187, 0.5586, 0.7716], ["O", 0.0001, 0.5169, 0.9635], ["Zr", 0.2126, 0.9943, 0.9324], ["O", 0.317, 0.911, 0.9081], ["O", 0.0724, 0.5968, 0.8401], ["Zr", 0.8064, 0.8228, 0.9298], ["Zr", 0.2821, 0.6431, 0.7478], ["O", 0.0119, 0.0157, 0.962], ["Ga", 0.9833, 0.3215, 0.6877], ["Zr", 0.8606, 0.5366, 0.9353], ["O", 0.4989, 0.9937, 0.6618], ["Zr", 0.7184, 0.4917, 0.8112], ["O", 0.6836, 0.413, 0.7641], ["O", 0.8607, 0.6987, 0.8293], ["O", 0.9646, 0.782, 0.7272], ["O", 0.8573, 0.1834, 0.9621], ["O", 0.0101, 0.8538, 0.9119], ["O", 0.2689, 0.695, 0.7892], ["Ga", 0.6784, 0.1299, 0.8111], ["O", 0.597, 0.4242, 0.8538], ["O", 0.4902, 0.3768, 0.8014], ["O", 0.486, 0.9944, 0.8006], ["O", 0.1954, 0.1192, 0.8938], ["Ga", 0.325, 0.4024, 0.8066], ["O", 0.1754, 0.8936, 0.7932], ["O", 0.7282, 0.0209, 0.8342], ["Zr", 0.792, 0.8525, 0.816], ["O", 0.658, 0.3378, 0.6624], ["O", 0.7455, 0.617, 0.9081], ["O", 0.9912, 0.4808, 0.6641]]}, "structure_after_r2scan": {"lattice_angstrom": [[9.228, 5.328, 0.0], [-9.228, 5.328, 0.0], [0.0, 0.0, 43.784]], "sites_fractional": [["Si", 0.0003, 0.4985, 0.6273], ["Si", 0.1597, 0.8241, 0.6287], ["Si", 0.9969, 0.996, 0.6271], ["Si", 0.1598, 0.3281, 0.6253], ["Si", 0.3369, 0.6673, 0.6271], ["Si", 0.3318, 0.1659, 0.6244], ["Si", 0.5008, 0.4966, 0.6251], ["Si", 0.6679, 0.8334, 0.6264], ["Si", 0.4971, 0.9945, 0.6242], ["Si", 0.6648, 0.3311, 0.625], ["Si", 0.831, 0.664, 0.6271], ["Si", 0.8338, 0.1682, 0.6278], ["C", 0.167, 0.663, 0.6125], ["C", 0.3274, 0.9936, 0.612], ["C", 0.1621, 0.1628, 0.6116], ["C", 0.3315, 0.4962, 0.6125], ["C", 0.5007, 0.8304, 0.6109], ["C", 0.4996, 0.3319, 0.6099], ["C", 0.6659, 0.6654, 0.6118], ["C", 0.8325, 0.0003, 0.6122], ["C", 0.665, 0.1638, 0.6118], ["C", 0.8337, 0.499, 0.6123], ["C", 0.997, 0.8294, 0.6123], ["C", 0.9969, 0.3325, 0.6113], ["Si", 0.1671, 0.6664, 0.5692], ["Si", 0.3317, 0.9983, 0.5689], ["Si", 0.1655, 0.1659, 0.5686], ["Si", 0.3332, 0.4997, 0.5689], ["Si", 0.5004, 0.8328, 0.5684], ["Si", 0.5004, 0.3336, 0.5679], ["Si", 0.6672, 0.667, 0.5687], ["Si", 0.8335, 0.0007, 0.5691], ["Si", 0.6671, 0.1665, 0.5687], ["Si", 0.8341, 0.5005, 0.5689], ["Si", 0.9998, 0.8328, 0.5692], ["Si", 0.9994, 0.3336, 0.5686], ["C", 0.1667, 0.5, 0.5541], ["C", 0.3333, 0.8333, 0.5541], ["C", 0.1667, 1.0, 0.5541], ["C", 0.3333, 0.3333, 0.5541], ["C", 0.5, 0.6667, 0.5541], ["C", 0.5, 0.1667, 0.5541], ["C", 0.6667, 0.5, 0.5541], ["C", 0.8333, 0.8333, 0.5541], ["C", 0.6667, 1.0, 0.5541], ["C", 0.8333, 0.3333, 0.5541], ["C", 0.0, 0.6667, 0.5541], ["C", 0.0, 0.1667, 0.5541], ["Si", 0.1667, 0.5, 0.5109], ["Si", 0.3333, 0.8333, 0.5109], ["Si", 0.1667, 1.0, 0.5109], ["Si", 0.3333, 0.3333, 0.5109], ["Si", 0.5, 0.6667, 0.5109], ["Si", 0.5, 0.1667, 0.5109], ["Si", 0.6667, 0.5, 0.5109], ["Si", 0.8333, 0.8333, 0.5109], ["Si", 0.6667, 1.0, 0.5109], ["Si", 0.8333, 0.3333, 0.5109], ["Si", 0.0, 0.6667, 0.5109], ["Si", 0.0, 0.1667, 0.5109], ["C", 0.1667, 0.6667, 0.4965], ["C", 0.3333, 0.0, 0.4965], ["C", 0.1667, 0.1667, 0.4965], ["C", 0.3333, 0.5, 0.4965], ["C", 0.5, 0.8333, 0.4965], ["C", 0.5, 0.3333, 0.4965], ["C", 0.6667, 0.6667, 0.4965], ["C", 0.8333, 0.0, 0.4965], ["C", 0.6667, 0.1667, 0.4965], ["C", 0.8333, 0.5, 0.4965], ["C", 0.0, 0.8333, 0.4965], ["C", 0.0, 0.3333, 0.4965], ["Si", 0.1667, 0.6667, 0.4534], ["Si", 0.3333, 0.0, 0.4534], ["Si", 0.1667, 0.1667, 0.4534], ["Si", 0.3333, 0.5, 0.4534], ["Si", 0.5, 0.8333, 0.4534], ["Si", 0.5, 0.3333, 0.4534], ["Si", 0.6667, 0.6667, 0.4534], ["Si", 0.8333, 0.0, 0.4534], ["Si", 0.6667, 0.1667, 0.4534], ["Si", 0.8333, 0.5, 0.4534], ["Si", 0.0, 0.8333, 0.4534], ["Si", 0.0, 0.3333, 0.4534], ["C", 1.0, 0.5, 0.4391], ["C", 0.1667, 0.8333, 0.4391], ["C", 0.0, 0.0, 0.4391], ["C", 0.1667, 0.3333, 0.4391], ["C", 0.3333, 0.6667, 0.4391], ["C", 0.3333, 0.1667, 0.4391], ["C", 0.5, 0.5, 0.4391], ["C", 0.6667, 0.8333, 0.4391], ["C", 0.5, 1.0, 0.4391], ["C", 0.6667, 0.3333, 0.4391], ["C", 0.8333, 0.6667, 0.4391], ["C", 0.8333, 0.1667, 0.4391], ["Si", 1.0, 0.5, 0.3959], ["Si", 0.1667, 0.8333, 0.3959], ["Si", 0.0, 0.0, 0.3959], ["Si", 0.1667, 0.3333, 0.3959], ["Si", 0.3333, 0.6667, 0.3959], ["Si", 0.3333, 0.1667, 0.3959], ["Si", 0.5, 0.5, 0.3959], ["Si", 0.6667, 0.8333, 0.3959], ["Si", 0.5, 1.0, 0.3959], ["Si", 0.6667, 0.3333, 0.3959], ["Si", 0.8333, 0.6667, 0.3959], ["Si", 0.8333, 0.1667, 0.3959], ["C", 0.1667, 0.6667, 0.3815], ["C", 0.3333, 0.0, 0.3815], ["C", 0.1667, 0.1667, 0.3815], ["C", 0.3333, 0.5, 0.3815], ["C", 0.5, 0.8333, 0.3815], ["C", 0.5, 0.3333, 0.3815], ["C", 0.6667, 0.6667, 0.3815], ["C", 0.8333, 0.0, 0.3815], ["C", 0.6667, 0.1667, 0.3815], ["C", 0.8333, 0.5, 0.3815], ["C", 0.0, 0.8333, 0.3815], ["C", 0.0, 0.3333, 0.3815], ["H", 0.1667, 0.6667, 0.357], ["H", 0.3333, 0.0, 0.357], ["H", 0.1667, 0.1667, 0.357], ["H", 0.3333, 0.5, 0.357], ["H", 0.5, 0.8333, 0.357], ["H", 0.5, 0.3333, 0.357], ["H", 0.6667, 0.6667, 0.357], ["H", 0.8333, 0.0, 0.357], ["H", 0.6667, 0.1667, 0.357], ["H", 0.8333, 0.5, 0.357], ["H", 0.0, 0.8333, 0.357], ["H", 0.0, 0.3333, 0.357], ["Si", 0.0024, 0.5048, 0.9999], ["Si", 0.1679, 0.8348, 0.0003], ["Si", 0.0043, 0.0044, 0.9998], ["Si", 0.1682, 0.3367, 0.0024], ["Si", 0.3372, 0.6703, 0.9991], ["Si", 0.3345, 0.1668, 0.9981], ["Si", 0.4965, 0.5015, 0.9972], ["Si", 0.67, 0.8376, 0.9993], ["Si", 0.5015, 0.9994, 0.9973], ["Si", 0.6727, 0.3404, 0.9965], ["Si", 0.8352, 0.6713, 0.0006], ["Si", 0.8382, 0.1717, 0.9985], ["C", 0.1693, 0.6685, 0.0145], ["C", 0.3356, 0.0008, 0.014], ["C", 0.1691, 0.1681, 0.0149], ["C", 0.3341, 0.5024, 0.0151], ["C", 0.5021, 0.8348, 0.0142], ["C", 0.5009, 0.3345, 0.0121], ["C", 0.6643, 0.6661, 0.0136], ["C", 0.8355, 0.0024, 0.0143], ["C", 0.667, 0.1684, 0.0121], ["C", 0.8334, 0.5029, 0.0146], ["C", 0.0005, 0.8361, 0.0149], ["C", 0.9998, 0.3363, 0.0152], ["Si", 0.1679, 0.6673, 0.0572], ["Si", 0.3347, 0.0009, 0.0568], ["Si", 0.1676, 0.1669, 0.0574], ["Si", 0.3344, 0.5013, 0.0575], ["Si", 0.5007, 0.8342, 0.057], ["Si", 0.5009, 0.3341, 0.0561], ["Si", 0.6661, 0.6665, 0.0568], ["Si", 0.8342, 0.001, 0.0571], ["Si", 0.667, 0.1675, 0.0561], ["Si", 0.8335, 0.5006, 0.0572], ["Si", 0.0005, 0.8344, 0.0575], ["Si", 0.0, 0.3342, 0.0575], ["C", 0.1667, 0.5, 0.0718], ["C", 0.3333, 0.8333, 0.0718], ["C", 0.1667, 1.0, 0.0718], ["C", 0.3333, 0.3333, 0.0718], ["C", 0.5, 0.6667, 0.0718], ["C", 0.5, 0.1667, 0.0718], ["C", 0.6667, 0.5, 0.0718], ["C", 0.8333, 0.8333, 0.0718], ["C", 0.6667, 1.0, 0.0718], ["C", 0.8333, 0.3333, 0.0718], ["C", 0.0, 0.6667, 0.0718], ["C", 0.0, 0.1667, 0.0718], ["Si", 0.1667, 0.5, 0.115], ["Si", 0.3333, 0.8333, 0.115], ["Si", 0.1667, 1.0, 0.115], ["Si", 0.3333, 0.3333, 0.115], ["Si", 0.5, 0.6667, 0.115], ["Si", 0.5, 0.1667, 0.115], ["Si", 0.6667, 0.5, 0.115], ["Si", 0.8333, 0.8333, 0.115], ["Si", 0.6667, 1.0, 0.115], ["Si", 0.8333, 0.3333, 0.115], ["Si", 0.0, 0.6667, 0.115], ["Si", 0.0, 0.1667, 0.115], ["C", 0.1667, 0.6667, 0.1294], ["C", 0.3333, 0.0, 0.1294], ["C", 0.1667, 0.1667, 0.1294], ["C", 0.3333, 0.5, 0.1294], ["C", 0.5, 0.8333, 0.1294], ["C", 0.5, 0.3333, 0.1294], ["C", 0.6667, 0.6667, 0.1294], ["C", 0.8333, 0.0, 0.1294], ["C", 0.6667, 0.1667, 0.1294], ["C", 0.8333, 0.5, 0.1294], ["C", 0.0, 0.8333, 0.1294], ["C", 0.0, 0.3333, 0.1294], ["Si", 0.1667, 0.6667, 0.1725], ["Si", 0.3333, 0.0, 0.1725], ["Si", 0.1667, 0.1667, 0.1725], ["Si", 0.3333, 0.5, 0.1725], ["Si", 0.5, 0.8333, 0.1725], ["Si", 0.5, 0.3333, 0.1725], ["Si", 0.6667, 0.6667, 0.1725], ["Si", 0.8333, 0.0, 0.1725], ["Si", 0.6667, 0.1667, 0.1725], ["Si", 0.8333, 0.5, 0.1725], ["Si", 0.0, 0.8333, 0.1725], ["Si", 0.0, 0.3333, 0.1725], ["C", 1.0, 0.5, 0.1868], ["C", 0.1667, 0.8333, 0.1868], ["C", 0.0, 0.0, 0.1868], ["C", 0.1667, 0.3333, 0.1868], ["C", 0.3333, 0.6667, 0.1868], ["C", 0.3333, 0.1667, 0.1868], ["C", 0.5, 0.5, 0.1868], ["C", 0.6667, 0.8333, 0.1868], ["C", 0.5, 1.0, 0.1868], ["C", 0.6667, 0.3333, 0.1868], ["C", 0.8333, 0.6667, 0.1868], ["C", 0.8333, 0.1667, 0.1868], ["Si", 1.0, 0.5, 0.23], ["Si", 0.1667, 0.8333, 0.23], ["Si", 0.0, 0.0, 0.23], ["Si", 0.1667, 0.3333, 0.23], ["Si", 0.3333, 0.6667, 0.23], ["Si", 0.3333, 0.1667, 0.23], ["Si", 0.5, 0.5, 0.23], ["Si", 0.6667, 0.8333, 0.23], ["Si", 0.5, 1.0, 0.23], ["Si", 0.6667, 0.3333, 0.23], ["Si", 0.8333, 0.6667, 0.23], ["Si", 0.8333, 0.1667, 0.23], ["C", 0.1667, 0.6667, 0.2444], ["C", 0.3333, 0.0, 0.2444], ["C", 0.1667, 0.1667, 0.2444], ["C", 0.3333, 0.5, 0.2444], ["C", 0.5, 0.8333, 0.2444], ["C", 0.5, 0.3333, 0.2444], ["C", 0.6667, 0.6667, 0.2444], ["C", 0.8333, 0.0, 0.2444], ["C", 0.6667, 0.1667, 0.2444], ["C", 0.8333, 0.5, 0.2444], ["C", 0.0, 0.8333, 0.2444], ["C", 0.0, 0.3333, 0.2444], ["H", 0.1667, 0.6667, 0.2689], ["H", 0.3333, 0.0, 0.2689], ["H", 0.1667, 0.1667, 0.2689], ["H", 0.3333, 0.5, 0.2689], ["H", 0.5, 0.8333, 0.2689], ["H", 0.5, 0.3333, 0.2689], ["H", 0.6667, 0.6667, 0.2689], ["H", 0.8333, 0.0, 0.2689], ["H", 0.6667, 0.1667, 0.2689], ["H", 0.8333, 0.5, 0.2689], ["H", 0.0, 0.8333, 0.2689], ["H", 0.0, 0.3333, 0.2689], ["O", 0.1835, 0.7402, 0.7274], ["Zr", 0.8507, 0.3445, 0.7599], ["Zr", 0.306, 0.4907, 0.9332], ["Zr", 0.8184, 0.0747, 0.8744], ["Ga", 0.6554, 0.4801, 0.6866], ["Ga", 0.311, 0.9529, 0.8253], ["O", 0.677, 0.8398, 0.9624], ["Ga", 0.0413, 0.6495, 0.6956], ["O", 0.1589, 0.8352, 0.9639], ["O", 0.7375, 0.6694, 0.7772], ["O", 0.6103, 0.817, 0.7906], ["Zr", 0.4648, 0.1347, 0.6892], ["Zr", 0.5751, 0.5666, 0.8783], ["O", 0.1288, 0.8456, 0.8525], ["O", 0.1166, 0.314, 0.9124], ["O", 0.8431, 0.1833, 0.6647], ["O", 0.8811, 0.9227, 0.8587], ["O", 0.9996, 0.2577, 0.8566], ["O", 0.1548, 0.4708, 0.7125], ["O", 0.1651, 0.3344, 0.9654], ["Zr", 0.5935, 0.7055, 0.7522], ["O", 0.4706, 0.4981, 0.9607], ["O", 0.2623, 0.4961, 0.8288], ["O", 0.2785, 0.0247, 0.7104], ["O", 0.8887, 0.4849, 0.7216], ["O", 0.2184, 0.2396, 0.7748], ["O", 0.3592, 0.6737, 0.6641], ["O", 0.4944, 0.9794, 0.9607], ["O", 0.9154, 0.9978, 0.7915], ["O", 0.3418, 0.1777, 0.6606], ["Ga", 0.5116, 0.0076, 0.7578], ["O", 0.3422, 0.8028, 0.8473], ["O", 0.5564, 0.3175, 0.7137], ["Ga", 0.0291, 0.698, 0.8142], ["O", 0.6931, 0.3626, 0.9599], ["O", 0.8179, 0.6547, 0.6652], ["Ga", 0.8184, 0.591, 0.747], ["O", 0.6018, 0.7474, 0.9065], ["O", 0.1453, 0.3269, 0.6627], ["O", 0.741, 0.3003, 0.8187], ["O", 0.6317, 0.0226, 0.8969], ["O", 0.8371, 0.6799, 0.9631], ["O", 0.3354, 0.3429, 0.7216], ["Zr", 0.5308, 0.8529, 0.6953], ["O", 0.3112, 0.6514, 0.9039], ["Zr", 0.1588, 0.9157, 0.7438], ["Zr", 0.1726, 0.6976, 0.8809], ["O", 0.388, 0.0886, 0.7619], ["O", 0.0192, 0.0031, 0.7321], ["Zr", 0.3224, 0.4571, 0.6902], ["O", 0.1351, 0.794, 0.6649], ["O", 0.2622, 0.2553, 0.8403], ["O", 0.6733, 0.8361, 0.664], ["O", 0.9231, 0.2386, 0.7294], ["O", 0.5734, 0.6735, 0.8402], ["O", 0.7047, 0.1314, 0.77], ["Ga", 0.1895, 0.2721, 0.8774], ["O", 0.005, 0.3346, 0.7873], ["O", 0.3216, 0.1489, 0.9613], ["Zr", 0.4857, 0.8651, 0.9222], ["O", 0.4445, 0.6399, 0.7148], ["O", 0.3795, 0.4304, 0.8948], ["Zr", 0.4392, 0.2913, 0.7539], ["O", 0.7127, 0.878, 0.7212], ["Zr", 0.0112, 0.1486, 0.7611], ["Ga", 0.4171, 0.2203, 0.839], ["Zr", 0.8628, 0.852, 0.6977], ["Ga", 0.0405, 0.9264, 0.8745], ["Zr", 0.4148, 0.7195, 0.8159], ["O", 0.344, 0.6672, 0.9621], ["O", 0.4581, 0.8197, 0.7452], ["Ga", 0.0013, 0.1723, 0.9413], ["O", 0.8847, 0.0197, 0.9132], ["O", 0.9822, 0.9804, 0.664], ["Ga", 0.0563, 0.4083, 0.8277], ["O", 0.6888, 0.6123, 0.7189], ["O", 0.5572, 0.0402, 0.7152], ["O", 0.5052, 0.4918, 0.663], ["O", 0.919, 0.5585, 0.7824], ["O", 0.9913, 0.5531, 0.9018], ["O", 0.4019, 0.549, 0.7734], ["O", 0.9966, 0.5138, 0.9634], ["Zr", 0.2082, 0.984, 0.9317], ["O", 0.3069, 0.8936, 0.9081], ["O", 0.0515, 0.5701, 0.8404], ["Zr", 0.7944, 0.8065, 0.9293], ["Zr", 0.2663, 0.6227, 0.7469], ["O", 0.0115, 0.0115, 0.962], ["Ga", 0.9823, 0.327, 0.6901], ["Zr", 0.8554, 0.5279, 0.9343], ["O", 0.4935, 0.9836, 0.6614], ["Zr", 0.7047, 0.4664, 0.8116], ["O", 0.6715, 0.3904, 0.7648], ["O", 0.8452, 0.6724, 0.8293], ["O", 0.9639, 0.7545, 0.721], ["O", 0.8546, 0.177, 0.9621], ["O", 0.0022, 0.8349, 0.9128], ["O", 0.2425, 0.6699, 0.7884], ["Ga", 0.6629, 0.1042, 0.8117], ["O", 0.5804, 0.4002, 0.8537], ["O", 0.4769, 0.36, 0.8007], ["O", 0.4714, 0.9602, 0.8019], ["O", 0.1808, 0.0991, 0.8931], ["Ga", 0.3099, 0.3828, 0.805], ["O", 0.157, 0.8701, 0.7929], ["O", 0.715, 0.9983, 0.8351], ["Zr", 0.777, 0.8285, 0.8167], ["O", 0.6558, 0.3306, 0.6622], ["O", 0.7378, 0.603, 0.9076], ["O", 0.9998, 0.4933, 0.6656]]}, "definitions": "The barrier for holes is the channel's valence edge less the insulator's, and that for electrons is the insulator's conduction edge less the channel's. By our own rule, the glass's valence edge passes over one filled level for every 20 anions, which in oxides usually puts it 0.2 to 0.7 eV under the highest, and with nitrogen can put it further. Its conduction edge passes over up to as many empty levels that are spread over fewer than ten atoms.", "run_times": ["r²SCAN and HSE06 on the channel's crystal (8 atoms): 8 s on 16 vCPUs (Intel Xeon).", "melt, quench and vibrations of the glass with PET-MAD, 6 runs (112 atoms): 2,018 to 3,136 s each on 4 vCPUs (AMD EPYC).", "r²SCAN relaxation of the glass in the DFT code, 6 runs (112 atoms): 100 to 1,210 s each on 16 vCPUs (AMD EPYC, Intel Xeon).", "levels of the glass in the DFT code, once with HSE06 and twice with dielectric-dependent PBE0, 6 runs (112 atoms): 332 to 694 s each on 16 vCPUs (AMD EPYC, Intel Xeon).", "melt and quench of the insulator on the channel with PET-MAD, 10 runs (278 atoms): 1,293 to 3,552 s each on 16 vCPUs (AMD EPYC).", "r²SCAN relaxation of the stack in the DFT code, 10 runs (374 atoms): 189 to 308 s each on 16 vCPUs (AMD EPYC, Intel Xeon)."]}